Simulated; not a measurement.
{"formula": "YCu4In", "space_group": "F-43m", "property": "vacancy", "of": {"defect": "In vacancy", "ends_as": "Cu on In's site, 4.7 Å from a vacancy of Cu", "charge": 0}, "method": {"name": "r²SCAN supercell, relaxed in a fixed cell", "program": "dft", "known_error": "In 25 pure metals the vacancy's energy was 0.3 eV from the measured one on average and up to 1.1 eV off; no alloy or metallic compound was checked, and of magnetic compounds only two oxides, whose O vacancies were 0.3 and 0.9 eV too high."}, "notes": ["It is in a supercell of 48 atoms that repeats every 10.2 Å.", "In the compound the chemical potential of In is at most its element's, and wherever it is lower, the vacancy costs less by as much."], "caution": "Some of these results are doubtful; see the notes after them.", "structure": {"cell": {"a": 7.178}, "sites": [["Y", "4a", 0, 0, 0], ["Cu", "16e", 0.6246, 0.6246, 0.6246], ["In", "4c", 0.25, 0.25, 0.25]], "relaxed_in": "r²SCAN", "starting_structure": "a calculated one from the Materials Project"}, "values": {"formation_energy_with_its_atom_put_in_its_element_eV": 2.08, "the_same_with_no_atom_moved_eV": 2.77, "element_as": "tetragonal In (space group I4/mmm)", "change_of_net_moment_muB": 0.0}, "ground_state": {"method": "r²SCAN", "program": "dft", "energy_above_hull_meV_per_atom": 0, "magnetic_order": "none"}, "notes_on_the_results": {"notes": ["Relaxing moves the nearest atoms: 12 Cu by 0.01 Å inwards on average; 4 Y by 0.17 Å inwards. One Cu atom moves into the empty site and leaves its own, so the defect is an antisite, 4.7 Å from a vacancy of Cu. The distances that shorten by 0.4 Å or more, to under 3.6 Å, are 1 Cu–Y from 7.77 to 2.93 Å, 3 Cu–Y from 4.66 to 2.94 Å, 3 Cu–Cu from 5.08 to 2.95 Å and 6 Cu–Cu from 6.71 to 2.97 Å.", "The defect shifts the Fermi level of so small a cell, so the energy can lie 0.5 eV above a lone defect's.", "A learned potential (PET-OMat) gave DFT its first guess, and found no other low minimum by pushing the atoms around this vacancy. The potential also relaxed nearby atoms of other elements into the empty site. Only its lowest result was a further starting structure for DFT, with one Cu moved in from 4.7 Å away, though the nearest Cu lies at 3.0 Å. That led to the lowest form. A form with the site still empty could persist behind a barrier, which wasn't calculated. Such a search can miss a still lower form. Also relaxed: the same site from its first guess, 0.03 eV higher (its largest move is Y's 0.34 Å).", "The remaining notes are on the crystal's structure and ground state.", "The ground state's bands, in r²SCAN, touch or overlap only slightly, and that functional can close a real gap."]}, "run_times": {"this_property": ["The learned potential PET-OMat, relaxations of a supercell with a vacancy (47 atoms, 1 defect position): 20 s on 16 vCPUs (Intel Xeon).", "r²SCAN relaxation in a fixed cell, 2 runs (47 atoms, 3×3×3 k-mesh): 22 s (5 steps) and 26 s (6 steps) on 16 vCPUs (AMD EPYC).", "r²SCAN single point, 5 runs (47 atoms): from 27 s (3×3×3 k-mesh, spin-polarised) to 46 s (6×6×6 k-mesh) on 16 vCPUs (AMD EPYC), summing to 2.9 min.", "r²SCAN single point, 3 runs: from 6 s (6 atoms, 6×6×6 k-mesh) to 49 s (47 atoms, 3×3×3 k-mesh) on 4 vCPUs (AMD EPYC), summing to 67 s.", "r²SCAN relaxation in a fixed cell, 2 runs (3×3×3 k-mesh, 4 steps): 3.0 min (48 atoms) and 3.8 min (47 atoms) on 4 vCPUs (Intel Xeon).", "r²SCAN single point, 3 runs (47 atoms): from 3.0 min (3×3×3 k-mesh, spin-polarised) to 5.5 min (6×6×6 k-mesh) on 4 vCPUs (Intel Xeon), summing to 12 min.", "Together these used 2.4 vCPU-hours.", "Its runs, timed or not, include those on the perfect crystal, but not any shared ones behind its element's energy.", "Besides those, the learned potential PET-OMat, relaxations with an atom of another element moved into the empty site: 5 min on 16 vCPUs (AMD EPYC), for 64 vacancies at once."]}}